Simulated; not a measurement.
{"formula": "C6H8Cl2CuN4", "space_group": "P-1", "property": "refractive index and optical absorption", "method": {"name": "r²SCAN+rVV10 by independent particles, moved to HSE06's gap, without excitons, local fields, phonons or spin–orbit coupling", "program": "dft", "known_error": "We have no test on magnets, and in our tests on 54 other crystals with direct gaps over 1.2 eV, it missed the refractive index measured below the gap by 3% on average."}, "notes": ["The onsets share the error of HSE06's gap. In our tests on 44 magnetic insulators of 3d metals, HSE06 missed the measured gap, mostly an edge of absorption, by 0.7 eV on average, and was usually too wide.", "Coordinates of k are in the reciprocal axes of the conventional cell.", "The remaining notes are on the crystal's structure and ground state.", "r²SCAN binds monovalent Cu in halides too weakly against divalent Cu and the metal, by 0.3 to 0.5 eV for each Cu atom in our tests against measurement. So it makes the real CuCl, CuBr and CuI unstable, and halides with less Cu too stable.", "Without a U, the gap in r²SCAN+rVV10 of a compound with moments on an open d shell can be several times too narrow.", "r²SCAN+rVV10 can choose the wrong magnetic order, or give one to a crystal that really has none."], "caution": "Some of these results are doubtful; see the notes after them.", "structure": {"cell": {"a": 3.705, "b": 8.806, "c": 13.63, "alpha": 86.62, "beta": 87.07, "gamma": 78.5}, "sites": [["Cu", "2i", -0.0003, 0.4986, 0.2502], ["C", "2i", 0.0313, 0.1672, 0.2009], ["C", "2i", 0.1098, 0.169, 0.5478], ["C", "2i", 0.1202, 0.0723, 0.1211], ["C", "2i", 0.2374, 0.1666, 0.0463], ["C", "2i", 0.2933, 0.1717, 0.6991], ["C", "2i", 0.31, 0.0766, 0.6197], ["N", "2i", 0.0103, 0.6911, 0.4156], ["N", "2i", 0.0905, 0.3096, 0.1765], ["N", "2i", 0.0964, 0.3123, 0.6767], ["N", "2i", 0.2151, 0.3064, 0.0822], ["H", "2i", 0.0393, 0.148, 0.4748], ["H", "2i", 0.0751, 0.8581, 0.7264], ["H", "2i", 0.1021, 0.9519, 0.1186], ["H", "2i", 0.1862, 0.5982, 0.4453], ["H", "2i", 0.294, 0.4024, 0.0502], ["H", "2i", 0.3335, 0.1465, 0.9715], ["H", "2i", 0.4163, 0.1481, 0.7697], ["H", "2i", 0.4476, 0.957, 0.6155], ["Cl", "2i", 0.3597, 0.6167, 0.1333], ["Cl", "2i", 0.3851, 0.6088, 0.6329]], "relaxed_in": "r²SCAN+rVV10", "starting_structure": "a measured one from the Crystallography Open Database"}, "values": {"refractive_index_at_long_wavelengths": 1.75, "electronic_permittivity": 3.06, "refractive_index_at_589_nm": 1.78, "refractive_index_at_589_nm_by_polarisation": {"at 18° from a": 1.66, "along b": 1.82, "at 17° from c": 1.85}, "birefringence_at_long_wavelengths": 0.172, "birefringence_at_589_nm": 0.185, "abbe_number": 35, "onset_of_direct_absorption_at_1_per_μm_eV": 3.54, "onset_above_band_gap_eV": 0.19, "onset_of_direct_absorption_at_10_per_μm_eV": 5.32, "direct_absorption_at_589_nm_per_μm": 0, "efficiency_of_an_ideal_solar_cell_0.5_μm_thick_by_direct_absorption_percent": 0.6}, "ground_state": {"method": "r²SCAN+rVV10", "program": "dft", "energy_above_hull_meV_per_atom": 262, "magnetic_order": "ferromagnetic", "kind_of_order_is_decided_in_this_method": false}, "notes_on_the_results": {"notes": ["Every transition is moved up by 1.96 eV, which makes the least direct gap 3.47 eV, as in HSE06. The band gap in HSE06 is 3.35 eV, and without a phonon or the flip of a spin nothing is absorbed between the two.", "The transition across r²SCAN+rVV10's least direct gap, at the zone-boundary point k = (0, 0.5, 0), is forbidden or nearly so: its Kane energy 2|p|²/m is under 0.01 eV. The first transition at that point whose mean Kane energy is 1 eV or more lies 1.91 eV higher.", "Some polarisation reaches 1 per μm at 3.51 eV, but from 3.78 to 3.94 eV none does, and only at 4.34 eV do they all. The first polarisation lies at 12° from a and the last at 42° from b, 68° apart. In between, the strongest absorption falls back to 0.00 per μm, at 3.87 eV.", "Up to 10 eV, the mean ε₂, smoothed, has 5 peaks, of which the lowest in energy and the most prominent are 0.37 at 4.4 eV, 1.3 at 5.4 eV, 4.2 at 7.8 eV and 3.3 at 9.2 eV.", "The shift exceeds the gap that it corrects, so the strength of the absorption near the edge is uncertain. Where that absorption is strong, the index is uncertain too, even at long wavelengths. In a magnet one shift for all transitions is crude, and those within an ion's own shell, which colour many such crystals, are missing. Local fields would lower the index and the absorption most for light polarised perpendicular to its chains.", "A weaker band lies below the main absorption, and the onset at 1 per μm may be either's.", "The remaining notes are on the crystal's structure and ground state.", "The magnetic order is undecided, since the lowest states are too close to rank with confidence.", "The gap depends on the order: in r²SCAN+rVV10 and on the same k-points, another state, with opposed spins and no net moment, has a gap that is 0.17 eV wider."]}, "run_times": {"this_property": ["HSE06 single point with band energies (42 atoms, 20 k-points, bands at 4 k-points, spin-polarised): 77 s on 16 vCPUs (AMD EPYC).", "r²SCAN+rVV10 single point with independent-particle optics, 2 runs (42 atoms, 120 k-points, spin-polarised): 2.1 min (1 k-point for the optics, 55 empty bands) and 31 min (104 empty bands) on 16 vCPUs (AMD EPYC).", "Together these used 9.3 vCPU-hours."]}}